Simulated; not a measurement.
{"formula": "Cr7(PO4)6", "space_group": "P-1", "property": "electric field gradients and quadrupole couplings", "method": {"name": "r²SCAN+U (U = 1 eV on Cr)", "program": "dft", "known_error": "In our tests on 74 crystals, none a known magnet or with a U, 83 quadrupole couplings lay typically 10% from the measured ones, but small ones can be far off, and in four salts with nearly degenerate d orbitals Fe's Mössbauer splittings were mostly 1.6 to 3 times too large."}, "notes": ["The gradients are for atoms at rest. Vzz is the tensor's principal value of largest size. A coupling is the size of eQVzz/h, for the isotope's tabulated quadrupole moment Q (Stone, IAEA, INDC(NDS)-0833, 2021). A site's number counts its element's sites in the structure's order.", "The gradients are those of the magnetic state, whose order, uneven filling of the orbitals or slight distortion can give a site a gradient or an asymmetry that the structure's symmetry forbids. Where it makes a site's atoms differ, the largest is given. An NQR line leaves out the hyperfine field of that order, which would split it.", "The remaining notes are on the crystal's structure and ground state.", "In our tests on oxides, the gap in r²SCAN with a U missed measured ones by 0.5 eV on average, and was about as often too wide as too narrow.", "r²SCAN+U can choose the wrong magnetic order, or give one to a crystal that really has none."], "caution": "Some of these results are doubtful; see the notes after them.", "structure": {"cell": {"a": 6.26, "b": 8.012, "c": 9.352, "alpha": 107.48, "beta": 107.96, "gamma": 100.75}, "sites": [["Cr", "1a", 0, 0, 0], ["Cr", "2i", 0.0472, 0.7094, 0.5259], ["Cr", "2i", 0.3024, 0.8322, 0.3209], ["Cr", "2i", 0.3781, 0.462, 0.1071], ["P", "2i", 0.0985, 0.5995, 0.8355], ["P", "2i", 0.2214, 0.1467, 0.7585], ["P", "2i", 0.3947, 0.243, 0.3627], ["O", "2i", 0.0052, 0.1788, 0.6427], ["O", "2i", 0.0785, 0.5487, 0.6561], ["O", "2i", 0.1151, 0.5275, 0.1596], ["O", "2i", 0.1272, 0.7975, 0.9168], ["O", "2i", 0.2039, 0.9466, 0.7014], ["O", "2i", 0.2198, 0.2126, 0.9312], ["O", "2i", 0.2515, 0.3008, 0.462], ["O", "2i", 0.2752, 0.0399, 0.241], ["O", "2i", 0.3193, 0.5474, 0.9215], ["O", "2i", 0.3609, 0.7341, 0.5084], ["O", "2i", 0.4371, 0.3613, 0.2692], ["O", "2i", 0.451, 0.2596, 0.7563]], "relaxed_in": "r²SCAN+U (U = 1 eV on Cr)", "starting_structure": "a calculated one from the Materials Project"}, "values": {"sites": {"Cr1": {"Vzz_1e21_V_per_m2": 6.29, "asymmetry": 0.67, "isotope": "53Cr", "quadrupole_coupling_size_MHz": 22.8, "highest_NQR_line_MHz": 12.2}, "Cr2": {"Vzz_1e21_V_per_m2": -3.9, "asymmetry": 0.74, "isotope": "53Cr", "quadrupole_coupling_size_MHz": 14.2, "highest_NQR_line_MHz": 7.69}, "Cr3": {"Vzz_1e21_V_per_m2": 5.2, "asymmetry": 0.42, "isotope": "53Cr", "quadrupole_coupling_size_MHz": 18.9, "highest_NQR_line_MHz": 9.71}, "Cr4": {"Vzz_1e21_V_per_m2": -2.85, "asymmetry": 0.67, "isotope": "53Cr", "quadrupole_coupling_size_MHz": 10.3, "highest_NQR_line_MHz": 5.55}, "P1": {"Vzz_1e21_V_per_m2": -2.78, "asymmetry": 0.62}, "P2": {"Vzz_1e21_V_per_m2": -2.3, "asymmetry": 0.5}, "P3": {"Vzz_1e21_V_per_m2": 1.49, "asymmetry": 0.76}, "O1": {"Vzz_1e21_V_per_m2": 9.76, "asymmetry": 0.73, "Vzz_axis": "towards a neighbouring P", "isotope": "17O", "quadrupole_coupling_size_MHz": 6.04, "highest_NQR_line_MHz": 1.67}, "O2": {"Vzz_1e21_V_per_m2": 9.71, "asymmetry": 0.99, "isotope": "17O", "quadrupole_coupling_size_MHz": 6.01, "highest_NQR_line_MHz": 1.59}, "O3": {"Vzz_1e21_V_per_m2": 9.71, "asymmetry": 0.64, "Vzz_axis": "towards a neighbouring P", "isotope": "17O", "quadrupole_coupling_size_MHz": 6.01, "highest_NQR_line_MHz": 1.69}, "O4": {"Vzz_1e21_V_per_m2": 9.55, "asymmetry": 0.12, "Vzz_axis": "towards a neighbouring P", "isotope": "17O", "quadrupole_coupling_size_MHz": 5.91, "highest_NQR_line_MHz": 1.77}, "O5": {"Vzz_1e21_V_per_m2": 10.6, "asymmetry": 0.13, "Vzz_axis": "towards a neighbouring P", "isotope": "17O", "quadrupole_coupling_size_MHz": 6.55, "highest_NQR_line_MHz": 1.96}, "O6": {"Vzz_1e21_V_per_m2": 9.9, "asymmetry": 0.61, "Vzz_axis": "towards a neighbouring P", "isotope": "17O", "quadrupole_coupling_size_MHz": 6.13, "highest_NQR_line_MHz": 1.73}, "O7": {"Vzz_1e21_V_per_m2": 10.8, "asymmetry": 0.08, "Vzz_axis": "towards a neighbouring P", "isotope": "17O", "quadrupole_coupling_size_MHz": 6.68, "highest_NQR_line_MHz": 2.0}, "O8": {"Vzz_1e21_V_per_m2": 8.4, "asymmetry": 0.99, "isotope": "17O", "quadrupole_coupling_size_MHz": 5.2, "highest_NQR_line_MHz": 1.38}, "O9": {"Vzz_1e21_V_per_m2": 10.2, "asymmetry": 0.82, "Vzz_axis": "towards a neighbouring P", "isotope": "17O", "quadrupole_coupling_size_MHz": 6.33, "highest_NQR_line_MHz": 1.72}, "O10": {"Vzz_1e21_V_per_m2": 9.5, "asymmetry": 0.78, "Vzz_axis": "towards a neighbouring P", "isotope": "17O", "quadrupole_coupling_size_MHz": 5.88, "highest_NQR_line_MHz": 1.61}, "O11": {"Vzz_1e21_V_per_m2": 11.4, "asymmetry": 0.12, "Vzz_axis": "towards a neighbouring P", "isotope": "17O", "quadrupole_coupling_size_MHz": 7.04, "highest_NQR_line_MHz": 2.1}, "O12": {"Vzz_1e21_V_per_m2": 9.51, "asymmetry": 0.9, "Vzz_axis": "towards a neighbouring P", "isotope": "17O", "quadrupole_coupling_size_MHz": 5.89, "highest_NQR_line_MHz": 1.58}}}, "ground_state": {"method": "r²SCAN+U", "program": "dft", "energy_above_hull_meV_per_atom": 9, "magnetic_order": "antiferromagnetic"}, "notes_on_the_results": {"notes": ["By Löwdin's projections, O11's p orbital along the axis of Vzz holds 1.54 electrons, and the two across it 1.80 each on average; O5's p orbital along the axis of Vzz holds 1.54 electrons, and the two across it 1.78 each on average; O7's p orbital along the axis of Vzz holds 1.54 electrons, and the two across it 1.79 each on average. These counts move charge from anions to cations, so they compare only between sites with like neighbours, and to about 0.03 electron. In our tests such counts followed large changes of a gradient, but not always those of about 10%.", "Where the asymmetry is near 1, Vzz's sign and axis say little.", "The remaining notes are on the crystal's structure and ground state.", "The electrons with a U may settle in several states, and this is the lowest that a search found in this cell."]}, "run_times": {"this_property": ["r²SCAN+U single point with electric field gradients (74 atoms, 48 k-points, spin-polarised): 4.4 min on 16 vCPUs (AMD EPYC).", "r²SCAN+U single point (74 atoms, 48 k-points, spin-polarised): 5.5 min on 16 vCPUs (AMD EPYC).", "Together these used 2.6 vCPU-hours."]}}